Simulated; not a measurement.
{"property": "capture of carriers at a defect's level", "host": "rutile SnO₂", "formula": "SnO2", "space_group": "P4_2/mnm", "defect": "Au on a site of Sn", "symbol": "Au_Sn", "level": "(0/-1)", "series": ["Capture at the levels of Au_Sn in rutile SnO₂", "Capture at the (0/-1) level of Au_Sn in rutile SnO₂, alone and with a neighbouring defect", "Capture at the (0/-1) level of defects on a site of Sn in rutile SnO₂", "Capture at the (0/-1) level of Au on a cation's site, in several hosts"], "method": "Every value is calculated by DFT, and not measured, in our plane-wave PAW DFT code. Each is under its method's name: the screened hybrid HSE06; DD-r²SCAN, which is r²SCAN with a share of 1/ε∞ = 0.243 of unscreened exact exchange; the middle-range hybrid HISS; or plain r²SCAN, whose gap is too narrow. The cell has 120 sites, on r²SCAN's lattice, with one mean-value k-point and smooth cutoffs centred on 510 eV (HSE06 and HISS) and 540 eV (DD-r²SCAN and r²SCAN). Each charge's start came from a search of many sites, shapes and spins in r²SCAN and HSE06. HSE06 relaxed those starts. To find two states that a downhill path joins, one charge's structure is then given the other charge and relaxed. Each method relaxed both states at those spins, and followed each along the line through the minima, with closed shells kept unpolarised. Lower electronic states were searched for at both minima's structures, and not at the other points. The points take a looser SCF tolerance than the default, which moved a test's energy by under 0.2 meV. Where the carrier leaves its orbital on the defect, the difference of the two curves is extended as a straight line. Levels have Kumagai and Oba's correction (Phys. Rev. B 89, 195205), and count from that method's own band edges. The ions beyond the cell are added, as a second vibration that a point charge displaces, to the relaxation energies, Huang–Rhys factors, light, barriers and cross-sections. Cross-sections follow Alkauskas, Yan and Van de Walle (Phys. Rev. B 90, 075202), on each method's anharmonic curves. All take HSE06's electron–phonon coupling with the bands within 26 meV of the edge, uncorrected for the cell's charge, and a point charge's Sommerfeld factor at HSE06's harmonic mean mass. That analysis is by our own code. There is no spin–orbit coupling, dispersion term, vibrational entropy or narrowing of the gap by vibrations.", "lab_check": {"result": "This kind missed most of the marks that were set before it was compared with measurements. Only its levels passed. The figures are HSE06's, mostly for Si, Ge and GaN, and no gate oxide or silicon nitride was checked.", "levels": "Passed in HSE06 and DD-r²SCAN, and missed in the other two. 55 of 57 were found, and missed by 0.13 eV on average (10% of the gap), and by up to 0.67. DD-r²SCAN's missed by 0.13, HISS's by 0.18 and r²SCAN's by 0.28. Differences within a host missed by 0.14 eV, which is 90% of their mean size, though those over 0.2 eV had the right sign in 93% of pairs. The only three in oxides (Ga₂O₃ and ZnO) were all about 0.4 eV too shallow (34 to 71% of their depth). HSE06's gaps of GaN and AlN are 8% too narrow, and the other hybrids' 5 to 16% too wide. Oxides' gaps may be further off.", "relaxation_energies": "Missed. 20 were too large by 0.17 eV on average (53% of the measured mean), as an offset and not a factor, and the other hybrids' were larger still. In GaN about 0.07 eV of that comes from how the measured ones are defined. Changes within a host were good to 28%, and those over 0.1 eV had the right sign in 96% of pairs. Ten phonon energies were 37% too low, largely as they leave out the ions beyond the cell.", "light": "Missed. All 16 energies were too low, by 0.45 eV on average (17%; DD-r²SCAN's missed by 12% and HISS's by 11%) and by up to 1.3 in ZnO, though changes over 0.2 eV within a host all had the right sign. Ten widths in GaN were within 11% on average, but their order was unreliable.", "cross_sections": "Missed badly. 30 of 44 got a value. The 16 that release under three times their relaxation energy were off by a median factor of 10, and by up to 10⁵. The other 14 were off by a median factor of about 6,000, and by up to 10¹⁰ or more, nearly all too low, as were all 7 at attractive centres.", "barriers": "Missed. The cross-sections' own had a value for only 11, which missed by 0.02 eV on average, or as much as their size. Of the 16 classical barriers on the curves, 8 were under 0.1 eV, and the rest were 0.12 to 2.3 eV. So a high barrier or a small cross-section here doesn't show that the real capture is slow."}, "known_error": "A random sample, of 69 levels of 25 defects, was repeated in HSE06 in a cell about twice as large, at one k-point. In gaps over 2 eV the levels moved by 0.3% of the gap on average, the relaxation energies by 1.5% of their mean and the barriers by 5% of theirs. In narrower gaps those were 1.3%, 7% and 27%, the last mostly in a few cases. Cross-sections typically moved under twofold, but at worst by over 10⁵ (in Ge). By the later, fuller set of those repeats, about one in nine distances between the minima, and one in seven Huang–Rhys factors, moved by 10% or more. Searching 26 crossings in all coordinates changed their barriers by about 20% of their mean, and lowered 5 by over 0.1 eV. In a small cell, VASP's HSE06 repeated 172 sums of the two relaxation energies to 0.3% of their mean in the wider gaps, and to 0.5% in the narrower. In one more it ended in another electronic state, and was 55% higher. A barrier that rests on an extended curve is rough. Searching 47 defects again, with three times the random moves, found a state that was over 0.1 eV lower at 5 of their 154 stable charges (3%), all in oxides.", "definitions": "Q is the mass-weighted distance along the straight line from the higher charge's minimum (x = 0) to the lower's (x = 1). A charge's relaxation energy is its energy at the other's structure above its own minimum. Its phonon energy is from the cell's curvature along Q about that minimum, and its Huang–Rhys factor counts the phonons in its relaxation. A barrier on the curves is the least classical energy at which the two states meet, with the carrier at its band's edge. Tunnelling or a crossing off the line can make a real activation energy far lower, and a repulsive centre's field adds to it. Marcus's is (released − λ)²/4λ, for the mean relaxation energy λ, where the two are within twofold. A capture is inverted if it releases more than the final charge's relaxation energy. Light's energies are vertical ones, between the level and that band's edge. They're given where they lie in the gap and both charges keep the carrier on the defect, and don't show that it glows. A width is at half height, for a Gaussian. It takes one vibration along the line for all those in the cell, and so is narrower than they would give wherever soft and stiff ones both take part. A cross-section is for direct capture by many phonons alone, into one final structure, and is the coefficient over √(3kT/m), with the density-of-states mass. It leaves out capture through excited or hydrogen-like states, other vibrations, Auger capture and light, so a real one can be far larger. The carrier is taken to be in its band, though many oxides trap holes by themselves. A host's atom between the sites, with an empty site beside it, has sometimes just swung aside by about 1 Å, with its bonds whole. A small v is a vacancy.", "notes_with_values_in_HSE06_unless_they_name_another_method": ["Some of these results are doubtful; see the notes after them."], "band_gap_eV": {"HSE06": 2.86, "DD-r²SCAN": 3.99, "HISS": 4.05, "r²SCAN": 1.78}, "level_above_valence_band_eV": {"HSE06": 2.53, "DD-r²SCAN": 2.89, "HISS": 2.97, "r²SCAN": 1.83}, "distance_between_the_minima_u½Å": {"HSE06": 1.78, "DD-r²SCAN": 1.8, "HISS": 1.83, "r²SCAN": 1.68}, "longest_move_of_an_atom_Å": {"HSE06": 0.14, "DD-r²SCAN": 0.14, "HISS": 0.15, "r²SCAN": 0.13}, "part_of_each_relaxation_energy_from_ions_beyond_the_cell_eV": 0.28, "states": [{"charge": 0, "net_spin_μB": 1, "structure_in_HSE06": "One Au lies on a 6-fold site of Sn, with 6 O at 2.01 to 2.20 Å.", "relaxation_energy_eV": {"HSE06": 1.01, "DD-r²SCAN": 1.07, "HISS": 1.15, "r²SCAN": 0.87}, "phonon_energy_meV": {"HSE06": 48, "DD-r²SCAN": 50, "HISS": 51, "r²SCAN": 46}, "Huang_Rhys_factor": {"HSE06": 19.0, "DD-r²SCAN": 19.0, "HISS": 21.0, "r²SCAN": 16.0}}, {"charge": -1, "net_spin_μB": 2, "structure_in_HSE06": "One Au lies on a 6-fold site of Sn, with 6 O at 2.13 to 2.16 Å.", "relaxation_is_a_rough_one_from_an_extended_curve_in": "r²SCAN", "relaxation_energy_eV": {"HSE06": 1.11, "DD-r²SCAN": 1.19, "HISS": 1.28, "r²SCAN": 0.91}, "phonon_energy_meV": {"HSE06": 45, "DD-r²SCAN": 47, "HISS": 48, "r²SCAN": 44}, "Huang_Rhys_factor": {"HSE06": 22.0, "DD-r²SCAN": 23.0, "HISS": 24.0, "r²SCAN": 18.0}}], "electron_capture": {"reaction": "Au_Sn(0) + e⁻ → Au_Sn(-1)", "centre": "neutral", "energy_released_eV": {"HSE06": 0.33, "DD-r²SCAN": 1.09, "HISS": 1.08, "r²SCAN": -0.05}, "barrier_on_the_curves_eV": {"DD-r²SCAN": 0.0, "HISS": 0.01}, "Marcus's_barrier_eV": {"HSE06": 0.13, "DD-r²SCAN": 0.0, "HISS": 0.0, "r²SCAN": 0.25}, "absorbed_light_that_frees_the_carrier_eV": {"HSE06": 1.34, "DD-r²SCAN": 2.16, "HISS": 2.23, "r²SCAN": 0.82}, "doubts_on_the_cross_section": "With the coupling at Au_Sn(0) instead, HSE06 gives 8.6e-17 cm².", "direct_multiphonon_cross_section_at_300_K_cm²": {"HSE06": 6.6e-18, "DD-r²SCAN": 8.9e-16, "HISS": 7.1e-16, "r²SCAN": 3.1e-20}, "its_range_among_the_hybrids_in_decades": 2.1, "in_HSE06": {"coupling_eV_per_u½Å": 0.02, "coupling_taken_at": "Au_Sn(-1)", "Sommerfeld_factor_at_300_K": 1.0, "coefficient_at_300_K_cm³_per_s": 1.6e-10, "cross_section_cm²": {"150 K": 2.1e-18, "450 K": 1.4e-17}, "its_activation_energy_near_300_K_eV": 0.05}}, "hole_capture": {"reaction": "Au_Sn(-1) + h⁺ → Au_Sn(0)", "centre": "attractive", "energy_released_eV": {"HSE06": 2.53, "DD-r²SCAN": 2.89, "HISS": 2.97, "r²SCAN": 1.83}, "barrier_rests_on_an_extended_curve_in": "HSE06, DD-r²SCAN, HISS and r²SCAN", "Marcus's_barrier_eV": {"HSE06": 0.51, "DD-r²SCAN": 0.69, "HISS": 0.63, "r²SCAN": 0.25}, "emitted_light_eV": {"HSE06": 1.52, "DD-r²SCAN": 1.83, "HISS": 1.82, "r²SCAN": 0.96}, "its_width_at_0_K_eV": {"HSE06": 0.49, "DD-r²SCAN": 0.5, "HISS": 0.51, "r²SCAN": 0.46}, "doubts_on_the_cross_section": "The coupling along the line is very weak, as it is where symmetry forbids it, so other vibrations, or a band just past the edge, may carry the capture. With the coupling at Au_Sn(-1) instead, HSE06 gives 1.9e-23 cm². An attractive centre often captures much faster through its hydrogen-like states.", "direct_multiphonon_cross_section_at_300_K_cm²": {"HSE06": 1.3e-24, "DD-r²SCAN": "under 1e-24", "HISS": "under 1e-24", "r²SCAN": 2.2e-21}, "in_HSE06": {"coupling_eV_per_u½Å": 0.0001, "coupling_taken_at": "Au_Sn(0)", "Sommerfeld_factor_at_300_K": 17.0, "coefficient_at_300_K_cm³_per_s": 1.3e-17, "cross_section_cm²": {"150 K": "under 1e-24", "450 K": 7.2e-24}, "its_activation_energy_near_300_K_eV": 0.08}}, "agreement_between_methods": {"the_level_lies": {"in the gap's upper half": "HSE06, DD-r²SCAN and HISS", "outside the gap": "r²SCAN"}, "the_lower_barrier_on_the_curves_is": {"the electron's": "HSE06, DD-r²SCAN, HISS and r²SCAN"}, "the_electron's_capture_is": {"not inverted": "HSE06, DD-r²SCAN, HISS and r²SCAN"}, "the_hole's_capture_is": {"inverted": "HSE06, DD-r²SCAN, HISS and r²SCAN"}, "range_of_λ_among_the_hybrids_as_percent_of_its_mean": 14}, "atoms_in_HSE06": {"orbital_that_takes_the_carrier": "By Löwdin's projections at x = 0.5 and one k-point, which can make like atoms differ, it has 39% on Au1 (mostly d), 12% on O1 (mostly p), 12% on O2 (mostly p), 12% on O3 (mostly p) and 12% on O4 (mostly p), and 2% on the half of the atoms that is furthest from the defect.", "bonds_and_near_distances_that_change_most_Å_from_0_to_-1": ["O3–Au1 2.022 → 2.161", "O4–Au1 2.022 → 2.161", "O1–Au1 2.012 → 2.133", "O2–Au1 2.012 → 2.133", "Sn1–O3 2.098 → 2.015", "Sn2–O4 2.098 → 2.015"], "columns": "atom | place at x = 0, in Å from the defect's middle | move to x = 1, in Å | moments at x = 0 and 1, in μB | Bader charges likewise", "nearest_atoms": ["Au1 | 0.00 0.00 0.00 | 0.00 0.00 0.00 | 0.41 1.00 | 1.60 1.39", "O1 | -1.42 -1.43 0.00 | -0.09 -0.08 0.00 | 0.02 0.12 | -1.14 -1.21", "O2 | 1.42 1.43 0.00 | 0.09 0.08 0.00 | 0.02 0.12 | -1.14 -1.21", "O3 | 0.89 -0.89 -1.59 | 0.06 -0.06 -0.11 | 0.03 0.15 | -1.14 -1.21", "O4 | -0.89 0.89 1.59 | -0.06 0.06 0.11 | 0.03 0.15 | -1.14 -1.21", "O5 | -0.97 0.97 -1.72 | 0.02 -0.02 0.02 | 0.20 0.15 | -1.18 -1.21", "O6 | 0.97 -0.97 1.72 | -0.02 0.02 -0.02 | 0.20 0.15 | -1.18 -1.21", "Sn1 | 2.37 -2.37 -1.58 | 0.00 0.00 -0.02 | 0.00 0.01 | 2.63 2.63", "Sn2 | -2.37 2.37 1.58 | 0.00 0.00 0.02 | 0.00 0.01 | 2.63 2.63"]}, "curves_in_HSE06": {"columns": "x | Q in u½Å | the cell's energy in eV above its own minimum, of Au_Sn(0) | of Au_Sn(-1). Brackets mark a point that the curve leaves out, as one charge's electrons are changing their state there or before it, and a dash one that wasn't obtained.", "points": ["-1.53 | -2.71 | 2.631 | –", "-1.16 | -2.06 | 1.426 | –", "-0.79 | -1.41 | 0.623 | –", "-0.41 | -0.73 | 0.158 | (1.326)", "0.00 | 0.00 | 0.000 | 0.828", "0.25 | 0.44 | 0.053 | 0.461", "0.50 | 0.89 | 0.203 | 0.201", "0.75 | 1.33 | 0.440 | 0.049", "1.00 | 1.78 | 0.733 | 0.000", "1.42 | 2.52 | (1.187) | 0.132", "1.90 | 3.37 | – | 0.588", "2.40 | 4.26 | – | 1.390", "2.94 | 5.22 | – | 2.592"]}, "host_crystal": {"primitive_cell_Å": ["0.0000 0.0000 3.2007", "4.7596 0.0000 0.0000", "0.0000 4.7596 0.0000"], "supercell_matrix": [[-2, 2, -1], [2, -1, -2], [-2, -2, 1]], "nearest_image_Å": 12.4, "means_over_directions_in_r²SCAN": {"optical_permittivity": 4.12, "static_permittivity": 11.2, "mean_longitudinal_optical_phonon_meV": 79}, "masses_of_one_band_and_valley_in_HSE06": {"electron": {"density_of_states": 0.23, "harmonic_mean": 0.23}, "hole": {"density_of_states": 1.4, "harmonic_mean": 1.4}}}, "notes_on_the_results": {"notes_with_values_in_HSE06_unless_they_name_another_method": ["In the search for starts Au_Sn(-1) had another spin within 0.1 eV, so its spin is undecided.", "In r²SCAN the level lies outside the gap, so one of the two charges would give up its carrier to a band."]}, "run_times": ["HSE06 relaxation and search for lower electronic states in our DFT code, 3 runs (120 atoms): 18 to 24 s each on one H100.", "HSE06 in our DFT code: both charges' relaxations, the points of both curves, and the searches for lower electronic states (120 atoms): 159 s on one H100.", "HSE06 relaxation of the perfect supercell, and band edges in the primitive cell, in our DFT code (120 atoms): 16 s on one H200.", "HSE06 electron–phonon couplings with the band edges in our DFT code (120 atoms): 113 s on one H100.", "DD-r²SCAN in our DFT code: both charges' relaxations, the points of both curves, and the searches for lower electronic states (120 atoms): 233 s on one H100.", "DD-r²SCAN relaxation of the perfect supercell, and band edges in the primitive cell, in our DFT code (120 atoms): 12 s on one H200.", "HISS in our DFT code: both charges' relaxations, the points of both curves, and the searches for lower electronic states (120 atoms): 237 s on one H100.", "HISS relaxation of the perfect supercell, and band edges in the primitive cell, in our DFT code (120 atoms): 22 s on one H200.", "r²SCAN in our DFT code: both charges' relaxations, the points of both curves, and the searches for lower electronic states (120 atoms): 633 s on 32 vCPUs (AMD EPYC 9755).", "r²SCAN relaxation of the perfect supercell, and band edges in the primitive cell, in our DFT code (120 atoms): 14 s on 32 vCPUs (Intel Xeon)."]}